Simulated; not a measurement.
{"formula": "LiPbAuSe2", "space_group": "P2/c", "property": "Mössbauer parameters", "of": {"nucleus": "197Au"}, "method": {"name": "r²SCAN+rVV10", "program": "dft", "known_error": "Those of linear gold(I) were 11 to 38% too small, and those of square-planar gold(III) up to 1.9 mm/s off, most of all where the measured one is near zero."}, "notes": ["Spin–orbit coupling is left out, which can move the gradients at and beside Pb and Au. In our tests it moved some heavy elements' by next to nothing, and Bi's in Bi₂Se₃ by over half.", "The line was fitted to shifts from −1.47 to +2.45 mm/s, so one outside that range may be further off.", "The remaining notes are on the crystal's structure and ground state.", "Without spin–orbit coupling, the gap in r²SCAN+rVV10 of a compound of Pb, Bi or Po can be far wider than the real one, as it is in PbTe and Bi₂Te₃.", "With spin–orbit coupling a gap in r²SCAN+rVV10 is usually too narrow, so it needn't be nearer the real one than the gap without."], "structure": {"cell": {"a": 7.103, "b": 4.722, "c": 7.427, "beta": 101.63}, "sites": [["Li", "2e", 0, 0.4854, 0.25], ["Pb", "2f", 0.5, 0.8655, 0.25], ["Au", "2a", 0, 0, 0], ["Se", "4g", 0.2688, 0.3233, 0.0385]], "relaxed_in": "r²SCAN+rVV10", "starting_structure": "a calculated one from the Alexandria database"}, "values": {"sites": {"Au": {"isomer_shift_mm_per_s": null, "quadrupole_splitting_mm_per_s": -5.19, "Vzz_1e21_V_per_m2": -48.9, "asymmetry": 0.06, "Vzz_axis": "towards a neighbouring Se"}}}, "ground_state": {"method": "r²SCAN+rVV10", "program": "dft", "energy_above_hull_meV_per_atom": 67, "magnetic_order": "none"}, "notes_on_the_results": {"notes": ["The parameters are for atoms at rest. Velocities are for the γ ray of 77.3 keV. The splitting has the sign of eQVzz, for the ground level's tabulated quadrupole moment Q of +547 mb (Stone, IAEA, INDC(NDS)-0833, 2021).", "At Au the isomer shift comes out as +2.86 mm/s.", "By Löwdin's projections in the DFT code, Au's d orbitals hold 9.72 electrons, and dxy + dx²−y² − (dxz + dyz)/2 − dz² is +0.21, with z along the axis of Vzz. These counts move charge from anions to cations, so they compare only between sites with like neighbours, and to about 0.03 electron. A positive imbalance makes Vzz more positive, but uneven p orbitals, which aren't counted, often outweigh it.", "The isomer shift is against a source in Pt, from the density at the nucleus by a straight line that is fitted to the measured shifts of 12 sites. It misses those by nearly a fifth of their range, so the shift isn't given as a value."]}, "run_times": {"this_property": ["r²SCAN+rVV10 single point with electric field gradients (10 atoms, 150 k-points): 36 s on 4 vCPUs (Intel Xeon).", "r²SCAN+rVV10 single point (10 atoms, 150 k-points): 37 s on 4 vCPUs (Intel Xeon).", "Together these used 4.9 vCPU-minutes."]}}